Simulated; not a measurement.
{"formula": "FeCoGaGe", "space_group": "F-43m", "property": "plasma frequency and Fermi velocity", "method": {"name": "r²SCAN", "program": "The DFT code and BoltzTraP2 26.3.1", "known_error": "In our tests on 28 metals, its plasma frequencies missed the measured ones by 13% in the median and were mostly too high, most of all in the magnets Fe and FeSn, at 1.7 and 2.6 times the measured."}, "notes": ["BoltzTraP2 interpolated the bands from 486 irreducible k-points. The sums over the Fermi surface are at 300 K, without spin–orbit coupling, averaged over magnetic domains. The plasma frequency is Drude's, unscreened. All electrons are taken to have one mean free path λ, which isn't calculated. Correlations that make electrons heavier are left out.", "These are the figures of the magnetic order that is given, and can change much with that order.", "The remaining notes are on the crystal's structure and ground state.", "r²SCAN puts the magnetic metals Cr, Fe and Co too low in energy beside many of their compounds, so one that has been made can seem unstable, most of all where that element is among its competing phases.", "r²SCAN can give a metal moments that are too large, or that the real one lacks, and can choose the wrong order."], "caution": "The crystal's structure or ground state is in some doubt; see the notes after the results.", "values": {"plasma_frequency_eV": 3.85, "rms_fermi_velocity_1e5_m_per_s": 4.96, "resistivity_times_mean_free_path_1e-16_ohm_m2": 17.9}, "structure": {"cell": {"a": 5.757}, "sites": [["Fe", "4a", 0, 0, 0], ["Co", "4b", 0.5, 0.5, 0.5], ["Ga", "4c", 0.25, 0.25, 0.25], ["Ge", "4d", 0.75, 0.75, 0.75]], "relaxed_in": "r²SCAN", "starting_structure": "a calculated one from the Alexandria database"}, "ground_state": {"method": "r²SCAN", "program": "dft", "energy_above_hull_meV_per_atom": 213, "magnetic_order": "antiferromagnetic"}, "notes_on_the_results": {"notes": ["On their own k-mesh, these sums have 0.28 states per eV and atom at the Fermi level.", "The remaining notes are on the crystal's structure and ground state.", "In its magnetic order, a distortion strains the crystal by up to 1.7%, which is averaged out in the structure that is given."]}, "run_times": {"this_property": ["r²SCAN single point with band energies, 5 runs (8 atoms, 864 k-points, spin-polarised): from 20 s (bands at 205 k-points) to 40 s (bands at 320 k-points) on 16 vCPUs, summing to 2.3 min.", "BoltzTraP2, band interpolation and Boltzmann transport, 3 runs (8 atoms, 12 bands): from 6 s (84 irreducible k-points) to 9 s (486 irreducible k-points) on 4 vCPUs (AMD EPYC), summing to 22 s.", "Together these used 39 vCPU-minutes."]}}